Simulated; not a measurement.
{"formula": "CdAlSbS", "space_group": "R3m", "property": "point defect", "of": {"defect": "Cd vacancy"}, "method": {"name": "DD-RSH-CAM supercell at one k-point, with the atoms held where r²SCAN+rVV10 left them after a search in PBEsol, and corrected for its size", "program": "Our DFT code for the hybrid's energies, with VASP 6.6.1 for the search and the defect's orbitals, our DFT code for the band gap and the permittivities, and pydefect 0.10.1 for the correction", "known_error": "This sort of defect wasn't checked systematically, but donors' levels deeper than 0.1 eV were 0.4 eV from measured ones on average, and anion vacancies' 0.2 eV. Those checks against measurement, and any on this hybrid's levels in the notes, took its energies from VASP, and weren't repeated with our DFT code's, which are used here."}, "notes": ["Charges from +4 to −2 were calculated, in a supercell of 48 atoms whose images lie 11.2 Å apart. There, at one mean-value k-point, away from Γ, VASP relaxed 22 defect structures with PBEsol, and then, with r²SCAN+rVV10, the best at each charge that the defect held. A relaxation stops, often at its first step in the second functional, once it is predicted to gain under 4 meV more in the first or 8 meV in the second, and that gain is counted. One that runs out of steps may have up to 50 meV left. The size correction (after Kumagai and Oba) uses a static permittivity of 10.4 to 10.7 by axis.", "At a charge of 0 or above, the vacancy's holes can bond the anions around it in many ways. So further starting structures brought those anions together, or moved one towards the empty site. The most promising new structures, if any, were also relaxed in r²SCAN+rVV10, and count where it finds them clearly lower. A still lower one isn't ruled out.", "The remaining notes are on the crystal's structure and ground state.", "Without spin–orbit coupling, a narrow gap in r²SCAN+rVV10 of a compound of Sb, Te, Hg or Tl can be too wide as well as too narrow.", "With spin–orbit coupling a gap in r²SCAN+rVV10 is usually too narrow, so it needn't be nearer the real one than the gap without."], "caution": "Some of these results are doubtful; see the notes after them.", "values": {"host_band_gap_eV": 1.25, "stable_charges": [0, -1, -2], "further_charges_may_be_stable": true, "transition_levels": [{"charges": "0/-1", "above_valence_band_eV": null, "below_conduction_band_eV": null}, {"charges": "-1/-2", "above_valence_band_eV": 0.58, "below_conduction_band_eV": 0.67}]}, "structure": {"cell": {"a": 4.267, "c": 20.548}, "sites": [["Cd", "3a", 0, 0, 0], ["Al", "3a", 0, 0, 0.4883], ["Sb", "3a", 0, 0, 0.8657], ["S", "3a", 0, 0, 0.3769]], "relaxed_in": "r²SCAN+rVV10", "starting_structure": "a calculated one, made by putting other elements into a structure from the Materials Project or the Crystallography Open Database and relaxing it with the learned potential PET-OMat"}, "ground_state": {"method": "r²SCAN+rVV10", "program": "our DFT code", "energy_above_hull_meV_per_atom": 36, "magnetic_order": "none"}, "notes_on_the_results": {"notes": ["VASP then ran DD-RSH-CAM on two of the defect's structures and on the perfect cell, with the atoms held. Those are the states that were stable in r²SCAN or might become so, and the hybrid hasn't tested any other charge. The valence-band top is the perfect cell's highest level, moved by r²SCAN's step from its k-point to the true top, and the gap of 1.3 eV is DD-RSH-CAM's by our DFT code. These values leave out spin–orbit coupling, which narrows the ground state's gap by 0.20 eV. DD-RSH-CAM's share of exact exchange falls from 100% at short range to 13% at long range, which is the inverse of the crystal's electronic permittivity, and is half way between at 0.4 Å. Our DFT code then ran each of VASP's DD-RSH-CAM supercells again, with its own PAW files, starting from VASP's spins, and sought no other spin. The hybrid's energies and forces, the potentials for its size corrections and the perfect cell's levels are all our DFT code's. VASP's runs give only the shapes and heights of the defect's orbitals, which decide whether a state counts, and the atoms' shares of the spin.", "A hybrid can put a charge's structures and spins in another order than r²SCAN+rVV10 does, and tends to favour bonds between anions. So any other one that r²SCAN+rVV10 had relaxed was to be repeated too, if by r²SCAN+rVV10's differences of energy it would come within 0.2 eV of being stable in DD-RSH-CAM, within 0.5 eV at a charge that DD-RSH-CAM hadn't yet run, or within 0.8 eV where it has more such bonds than r²SCAN+rVV10's choice. None came so near.", "As the Fermi level rises through the gap, the defect's charge goes from 0 to −1, then −2. (0/−1) isn't settled: at a charge of 0, a further hole may well be held like the one before it, but this method can't show by how much. (−1/−2) lies 0.58 eV above the valence-band top and 0.67 eV below the conduction-band bottom. It isn't known whether the defect can turn positive.", "Counting from the valence-band top, the study from r²SCAN+rVV10's energies, in HSE06's gap of 1.0 eV, has (0/−1) not settled; (−1/−2) at 0.62 eV. That puts (−1/−2) 0.43 eV below HSE06's conduction-band bottom. That study's energy at a charge of −1 isn't plain r²SCAN's, whose self-interaction tends to spread a carrier. The trapped hole's energy is taken from its orbital, as calculated in the same structure without that carrier.", "At a charge of −2, its 3 nearest S (at first 2.62 Å away) move by under 0.05 Å on average, and its nearest Sb (at first 2.76 Å away) moves about 0.35 Å inwards. At a charge of −1, with one unpaired electron and 80% of the atoms' spin on one Sb, its 3 nearest S (at first 2.62 Å away) move about 0.05 Å inwards, and its nearest Sb (at first 2.76 Å away) moves about 0.05 Å outwards.", "With self-interaction taken out, the study in r²SCAN traps a hole 0.62 eV from the valence-band top, at a charge of −1. Methods can differ by half an eV or more on such a carrier, even on one structure."]}, "run_times": {"this_property": ["Our DFT code, r²SCAN DFPT permittivity and Born charges with their ground state (4 atoms, 392 k-points, further k-points of its own for the field's response): 1.9 min on 4 vCPUs (Intel Xeon 6975P-C).", "Our DFT code, RPA@r²SCAN dielectric matrix at one q-point with its ground state (4 atoms, 4 k-points, 969 empty bands, 150 eV screening cutoff): 6 s on 16 vCPUs (AMD EPYC).", "Our DFT code, DD-RSH-CAM single point (4 atoms, 196 k-points): 35 s on 16 vCPUs (AMD EPYC).", "Our DFT code, DD-RSH-CAM's screened stand-in single point with band energies (4 atoms, 196 k-points, bands at 1 k-point): 48 s on 16 vCPUs (AMD EPYC).", "Our DFT code, r²SCAN single point, 2 runs (4 atoms): 5 s (108 k-points) and 8 s (392 k-points) on 4 vCPUs.", "Our DFT code, r²SCAN single point with band energies, 4 runs (4 atoms, 242 k-points): from 4 s (bands at 12 k-points) to 12 s (bands at 150 k-points) on 4 vCPUs, summing to 28 s.", "Our DFT code, HSE06 single point with band energies (4 atoms, 196 k-points, bands at 1 k-point): 20 s on 16 vCPUs (AMD EPYC 9R45).", "Our DFT code, r²SCAN single point with band energies (4 atoms, 196 k-points, bands at 4 k-points): 3 s on 4 vCPUs (Intel Xeon 6975P-C).", "Our DFT code, r²SCAN DFPT Γ-point phonons, permittivity and Born charges with their ground state (4 atoms, 392 k-points, further k-points of its own for the field's response): 3.9 min on 4 vCPUs (Intel Xeon Platinum 8259CL).", "pydefect, finite-size charge corrections, 31 runs: 2 to 5 s each on 4 vCPUs, summing to 86 s.", "Our DFT code, DD-RSH-CAM single point of a supercell, 3 runs (1 k-point): from 1.8 min (48 atoms) to 5.1 min (47 atoms, spin-polarised) on 4 vCPUs (Intel Xeon), summing to 10 min.", "Its runs, timed or not, include those on the perfect crystal, and the semilocal search for the defect's structures."]}}